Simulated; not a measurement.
{"formula": "CaH2P4O12", "space_group": "P2_1/c", "property": "orbital make-up of the electronic states", "method": {"name": "r²SCAN, with Löwdin's projections of the states", "program": "our DFT code", "known_error": "In our tests on 61 crystals, our DFT code and VASP agreed within 0.05 eV on a centre and 1 point on a share nine times in ten, but another choice of orbitals often changes a share by 10 to 60% of itself, and typically moves a centre by 0.1 eV, or by 0.3 for an early metal's d and 0.7 for a metal's p."}, "notes": ["Our DFT code projects the states on free atoms' orbitals, made orthogonal by Löwdin's method, and our own script averages over energy, so counts and shares are approximate.", "A shell's centre is the mean energy of the middle 80% of its filled states, over all its element's atoms, and its marks are the means around their 10% and 90% points. Its count includes its share of the bonds, so a formally empty shell has one too.", "What a shell has below the lowest energy that is counted, as in the 2s bands of N, O and F, is left out, so its count can be short.", "Energies are from the valence-band top, and states are counted down to −12 eV. A shell may have gaps between its marks, so its centre is a mean and needn't be a level. Weight in a distant band can pull a mark far out, and the centre too.", "The shares of the highest filled and the lowest empty state are means over any states that are degenerate with them. Those within 0.3 eV can differ, since a flatter band nearby can outweigh that state.", "The empty d shell of Ca is projected on for the shares, and not for the counts.", "The d shell of Ca is wide enough to take in part of the neighbours' states, so its weight in the filled states can be too high.", "The remaining notes are on the crystal's structure and ground state.", "The gap in r²SCAN is typically 20 to 30% too narrow, by our tests."], "caution": "Some of these results are doubtful; see the notes after them.", "structure": {"cell": {"a": 5.71, "b": 9.687, "c": 8.859, "beta": 92.49}, "sites": [["Ca", "2a", 0, 0, 0], ["H", "4e", 0.1937, 0.0434, 0.331], ["P", "4e", 0.288, 0.7126, 0.8022], ["P", "4e", 0.3862, 0.2222, 0.4382], ["O", "4e", 0.1385, 0.6931, 0.3858], ["O", "4e", 0.1776, 0.1286, 0.396], ["O", "4e", 0.1883, 0.5859, 0.7274], ["O", "4e", 0.3276, 0.1314, 0.9565], ["O", "4e", 0.4217, 0.6949, 0.1824], ["O", "4e", 0.4998, 0.6549, 0.9121]], "relaxed_in": "r²SCAN", "starting_structure": "a measured one from the Crystallography Open Database"}, "values": {"filled_shells": {"H 1s": {"electrons_per_atom": 0.4, "centre_eV": -7.67, "lower_mark_eV": -9.8, "upper_mark_eV": -4.1}, "P 3p": {"electrons_per_atom": 1.1, "centre_eV": -5.57, "lower_mark_eV": -9.7, "upper_mark_eV": -1.6}, "O 2p": {"electrons_per_atom": 5.0, "centre_eV": -2.73, "lower_mark_eV": -7.4, "upper_mark_eV": -0.4}}, "shares_within_0.3_eV_of_the_valence_band_top_percent": {"O 2p": 96, "P 3p": 1, "Ca 3d": 1, "the rest": 2}, "shares_within_0.3_eV_of_the_conduction_band_bottom_percent": {"H 1s": 8, "O 2p": 5, "P 3p": 1, "the rest": 86}, "shares_of_the_highest_filled_state_percent": {"O 2p": 97, "P 3p": 1, "the rest": 2}, "shares_of_the_lowest_empty_state_percent": {"H 1s": 8, "O 2p": 4, "P 3p": 1, "the rest": 88}}, "ground_state": {"method": "r²SCAN", "program": "our DFT code", "energy_above_hull_meV_per_atom": 0, "magnetic_order": "none"}, "notes_on_the_results": {"notes": ["The rest of the states lies in shells that aren't named, such as most elements' outer s, or in no orbital, as between the atoms. At the conduction-band bottom it is so large that the named shells are a poor description. Most metals' empty p shells aren't projected on, so their neighbours' counts and shares take in part of that weight."]}, "run_times": {"this_property": ["Our DFT code, r²SCAN single point with density of states, 2 runs (38 atoms, 45 k-points, 420-point k-mesh for the density of states): 67 to 74 s each on 16 vCPUs (AMD EPYC).", "Of these, the runs added for the analysis of the shells (methods run: r²SCAN) used 20 vCPU-minutes.", "Of these, the runs added for the analysis of the band edges (methods run: r²SCAN) used 18 vCPU-minutes.", "A calculation may also rest on runs that weren't added for it."]}}